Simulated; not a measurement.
{"material": "P-62m Pt₂Ge(10-10) on I4/mmm WSi₂(001)", "family": "joints between two conductors", "design": {"substrate": "WSi2", "film": "Pt2Ge", "fit": 1}, "method": "One abrupt interface between two stoichiometric slabs in vacuum, at 0 K, with the film strained to the substrate. Indices are on the axes of each space group's standard setting. Each crystal was relaxed beforehand in r²SCAN+rVV10 in VASP. The learned potential PET-MAD ranked its faces and endings, and with D3 chose the arrangement, and but for magnetic metals and some other magnets set the film's thinning and inner displacements and each slab's far face, which DFT holds as they are. r²SCAN+rVV10 in our DFT code (PAW, 480 eV, dipole correction) relaxed up to 6 Å on each side of the interface, and the same atoms of each slab alone, for up to three pairs of endings. The values are those of the pair with the highest work of separation less the cost of its two cuts, which is the potential's less what the bare slabs gain in DFT.", "check_against_measurements": {"summary": "The works were compared with published values for 30 pairs. The 6 pairs of solid elements, whose values rest on estimated surface energies, were 0.27 J/m² off (root mean square), but the 24 of a metal on a carbide, nitride or boride, mostly measured as liquid drops and then raised by 28% (the median by which the solid metals' calculated surface energies exceed their liquids' measured surface tensions), were 1.3 J/m² too high on average, and their differences hardly beat predicting none (1.15 against 1.26 J/m²). The work functions of 41 faces, nearly all of elements, were 0.31 eV off, and 0.11 eV too low on average. Works between other compounds, and the distance, are unchecked. About a fifth of the library was added after this comparison: most of its magnets, ordered alloys and semimetals, every crystal of over 24 atoms, and those with Pr, Nd or a noble gas.", "properties": {"work of separation": {"bar": "missed, with an error in a change of 1.18 J/m², against a bar of 0.45 and 1.44 for predicting no change", "least_change_taken_as_resolved": "1.45 J/m²"}, "contact potential": {"bar": "missed, with an error in a change of 0.41 eV, against a bar of 0.30 and 0.82 for predicting no change", "least_change_taken_as_resolved": "0.45 eV"}}}, "warnings": ["Nothing tests how far the two crystals would react in time, or whether this interface could be grown. Other faces, endings or oxygen contents can give very different values."], "caution": "Some of these results are doubtful; see the notes after them.", "substrate": {"formula": "WSi2", "space_group": "I4/mmm", "lattice_lengths_A": [3.204, 3.204, 7.795], "face": "(001)", "cells_in_the_ending": 1, "outer_planes_before_relaxing": "Si, W at 1.3 Å, Si at 2.6 Å", "on_the_relaxed_bare_face": "each element's outermost atom lies at a depth of 0.0 Å for Si and 1.2 Å for W", "bare_work_function_eV": 4.58}, "film": {"formula": "Pt2Ge", "space_group": "P-62m", "lattice_lengths_A": [6.712, 6.712, 3.548], "face": "(10-10)", "cells_in_the_ending": 1, "outer_planes_before_relaxing": "PtGe, Pt at 0.6 Å, Pt₂Ge at 2.2 Å", "on_the_relaxed_bare_face": "each element's outermost atom lies at a depth of 0.0 Å for Ge and 0.0 Å for Pt", "note": "The lattice lengths are the unstrained crystal's, and the bare levels the strained film's.", "bare_work_function_eV": 5.15}, "fit": "4 cells of Pt₂Ge(10-10) on 9 of WSi₂(001), with [1-21-6] along [100], in 92.4 Å² and 153 atoms; the film is strained by +1.3% and −4.2% in the plane and +2.3% along its normal", "values": {"work_of_separation_J_per_m2": 3.71, "shortest_distance_across_A": 2.23, "contact_potential_eV": 0.56}, "standard_errors": {}, "definitions": {"work_of_separation_J_per_m2": "The energy to part the interface into two relaxed slabs, with the film still strained.", "shortest_distance_across_A": "The shortest distance between an atom of the substrate and one of the film.", "contact_potential_eV": "The film's work function less the substrate's, on the bare faces that join."}, "search": ["the learned potential PET-MAD, with D3's dispersion, relaxed 32 placings, and has a work of separation of 3.69 J/m² for this one", "WSi₂ ends, before relaxing and in one cell of its face, in Si, W at 1.3 Å, Si at 2.6 Å", "Pt₂Ge ends, before relaxing and in one cell of its face, in PtGe, Pt at 0.6 Å, Pt₂Ge at 2.2 Å"], "other_endings": [], "bonding": "shortest distance across 2.23 Å (Pt–Si, the film's atom first); contacts within 1.17 times their covalent radii and 0.7 Å of both atoms' shortest: Pt–Si 17.3 per nm² at 2.23–2.53 Å, Ge–Si 3.2 per nm² at 2.55–2.68 Å, Pt–W 4.3 per nm² at 3.02–3.08 Å", "structure": {"cell_A": [[9.611, 0.0, 0.0], [0.0, 9.611, 0.0], [0.0, 0.0, 35.84]], "symbols": "Si W Si Si W Si Si W Si Si W Si Si W Si Si W Si Si W Si Si W Si Si W Si Si W Si Si W Si Si W Si Si W Si Si W Si Si W Si Si W Si Si W Si Si W Si Si W Si Si W Si Si W Si Si W Si Si W Si Si W Si Si W Si Si W Si Si W Si Pt Ge Pt Pt Pt Ge Pt Ge Pt Pt Ge Pt Pt Pt Ge Pt Ge Pt Pt Ge Pt Pt Pt Ge Pt Ge Pt Pt Ge Pt Pt Pt Ge Pt Ge Pt Pt Ge Pt Pt Pt Ge Pt Ge Pt Pt Ge Pt Pt Pt Ge Pt Ge Pt Pt Ge Pt Pt Pt Ge Pt Ge Pt Pt Ge Pt Pt Pt Ge Pt Ge Pt", "substrate_atoms": 81, "positions_from_the_learned_potential_A": [[1.61, 1.6, 6.73], [0.0, 9.61, 8.01], [1.61, 1.6, 9.26], [0.0, 9.61, 10.56], [1.6, 1.6, 11.85], [0.01, 9.61, 13.14], [1.61, 1.61, 14.46], [0.01, 9.6, 15.67], [1.46, 1.51, 17.05], [1.61, 4.8, 6.73], [0.0, 3.2, 8.01], [1.61, 4.8, 9.26], [0.0, 3.2, 10.56], [1.6, 4.81, 11.85], [0.01, 3.21, 13.15], [1.62, 4.82, 14.5], [0.0, 3.21, 15.77], [1.61, 4.85, 17.11], [1.61, 8.01, 6.73], [0.0, 6.41, 8.01], [1.61, 8.01, 9.26], [0.0, 6.41, 10.56], [1.6, 8.01, 11.85], [0.01, 6.4, 13.15], [1.61, 7.99, 14.44], [9.59, 6.39, 15.72], [1.61, 7.97, 16.93], [4.81, 1.6, 6.73], [3.21, 9.61, 8.01], [4.81, 1.6, 9.26], [3.2, 9.61, 10.56], [4.81, 1.6, 11.85], [3.2, 0.0, 13.14], [4.8, 1.6, 14.43], [3.21, 0.03, 15.69], [4.86, 1.61, 16.95], [4.81, 4.8, 6.73], [3.21, 3.2, 8.01], [4.81, 4.8, 9.26], [3.2, 3.2, 10.56], [4.81, 4.81, 11.85], [3.2, 3.21, 13.15], [4.8, 4.81, 14.44], [3.2, 3.2, 15.7], [4.82, 4.7, 16.92], [4.81, 8.01, 6.73], [3.21, 6.41, 8.01], [4.81, 8.01, 9.26], [3.2, 6.41, 10.56], [4.81, 8.01, 11.85], [3.2, 6.41, 13.15], [4.81, 8.01, 14.44], [3.21, 6.43, 15.72], [4.85, 8.21, 16.95], [8.01, 1.6, 6.73], [6.41, 9.61, 8.01], [8.01, 1.6, 9.26], [6.41, 9.61, 10.56], [8.01, 1.6, 11.85], [6.41, 0.0, 13.13], [8.04, 1.61, 14.42], [6.43, 0.02, 15.69], [8.02, 1.59, 16.94], [8.01, 4.8, 6.73], [6.41, 3.2, 8.01], [8.01, 4.8, 9.26], [6.41, 3.2, 10.56], [8.01, 4.81, 11.85], [6.41, 3.2, 13.13], [8.0, 4.81, 14.47], [6.41, 3.17, 15.69], [7.93, 4.63, 17.04], [8.01, 8.01, 6.73], [6.41, 6.41, 8.01], [8.01, 8.01, 9.26], [6.41, 6.41, 10.56], [8.01, 8.01, 11.85], [6.41, 6.4, 13.15], [8.01, 7.99, 14.43], [6.39, 6.41, 15.7], [8.03, 8.05, 16.92], [5.49, 3.49, 29.11], [7.78, 8.41, 29.1], [5.96, 0.62, 28.75], [8.54, 0.44, 27.31], [4.17, 2.4, 26.93], [6.77, 2.22, 27.04], [6.34, 0.25, 25.35], [3.27, 3.44, 24.98], [5.95, 3.05, 24.79], [8.46, 0.56, 23.48], [5.73, 1.02, 23.13], [3.96, 2.71, 22.66], [6.46, 2.69, 21.28], [6.81, 9.3, 21.28], [4.56, 4.45, 20.87], [3.25, 1.05, 18.6], [5.58, 1.12, 19.55], [7.6, 9.59, 18.63], [3.09, 1.09, 29.11], [5.38, 6.0, 29.1], [3.56, 7.82, 28.75], [6.13, 7.65, 27.31], [1.77, 0.0, 26.93], [4.36, 9.43, 27.04], [3.94, 7.45, 25.35], [0.87, 1.03, 24.98], [3.55, 0.65, 24.79], [6.04, 7.8, 23.49], [3.31, 8.13, 23.1], [1.55, 0.19, 22.7], [3.97, 0.21, 21.27], [4.45, 6.92, 21.18], [2.28, 2.07, 20.87], [0.77, 9.29, 18.65], [3.18, 8.24, 19.44], [4.73, 6.54, 18.42], [0.68, 8.3, 29.11], [2.98, 3.6, 29.1], [1.16, 5.42, 28.75], [3.73, 5.25, 27.31], [8.98, 7.21, 26.93], [1.96, 7.03, 27.04], [1.53, 5.05, 25.35], [8.08, 8.24, 24.98], [1.14, 7.86, 24.79], [3.58, 5.41, 23.41], [1.01, 5.84, 23.05], [8.72, 7.31, 22.66], [1.39, 7.47, 20.92], [1.92, 4.58, 21.12], [9.27, 9.26, 20.98], [7.73, 6.42, 18.52], [0.52, 5.83, 19.29], [3.39, 3.97, 18.67], [7.89, 5.89, 29.11], [0.58, 1.2, 29.1], [8.36, 3.02, 28.75], [1.33, 2.84, 27.31], [6.58, 4.81, 26.93], [9.17, 4.62, 27.04], [8.74, 2.65, 25.35], [5.68, 5.84, 24.98], [8.35, 5.45, 24.79], [1.28, 3.0, 23.51], [8.26, 3.53, 23.1], [6.33, 5.09, 22.72], [8.51, 4.88, 20.89], [9.46, 2.12, 21.33], [6.9, 6.85, 20.86], [6.21, 3.84, 18.69], [8.15, 2.53, 19.34], [0.84, 3.1, 18.72]], "relaxed_positions_A": [[1.61, 1.6, 6.73], [0.0, 9.61, 8.01], [1.61, 1.6, 9.26], [0.0, 9.61, 10.56], [1.6, 1.6, 11.85], [0.01, 9.61, 13.14], [1.6, 1.61, 14.49], [-0.02, 9.6, 15.73], [1.42, 1.54, 17.1], [1.61, 4.8, 6.73], [0.0, 3.2, 8.01], [1.61, 4.8, 9.26], [0.0, 3.2, 10.56], [1.6, 4.81, 11.85], [0.01, 3.22, 13.15], [1.63, 4.82, 14.51], [0.02, 3.23, 15.82], [1.58, 4.86, 17.15], [1.61, 8.01, 6.73], [0.0, 6.41, 8.01], [1.61, 8.01, 9.26], [0.0, 6.41, 10.56], [1.6, 8.01, 11.85], [0.01, 6.4, 13.16], [1.61, 8.01, 14.45], [9.58, 6.39, 15.74], [1.6, 7.94, 16.92], [4.81, 1.6, 6.73], [3.21, 9.61, 8.01], [4.81, 1.6, 9.26], [3.2, 9.61, 10.56], [4.81, 1.6, 11.85], [3.2, -0.0, 13.14], [4.79, 1.6, 14.44], [3.2, 0.03, 15.7], [4.92, 1.64, 16.97], [4.81, 4.8, 6.73], [3.21, 3.2, 8.01], [4.81, 4.8, 9.26], [3.2, 3.2, 10.56], [4.81, 4.81, 11.85], [3.19, 3.2, 13.15], [4.79, 4.79, 14.45], [3.2, 3.18, 15.74], [4.83, 4.72, 16.92], [4.81, 8.01, 6.73], [3.21, 6.41, 8.01], [4.81, 8.01, 9.26], [3.2, 6.41, 10.56], [4.81, 8.01, 11.85], [3.19, 6.41, 13.16], [4.8, 8.02, 14.47], [3.19, 6.41, 15.77], [4.83, 8.28, 16.97], [8.01, 1.6, 6.73], [6.41, 9.61, 8.01], [8.01, 1.6, 9.26], [6.41, 9.61, 10.56], [8.01, 1.6, 11.85], [6.4, 0.0, 13.14], [8.04, 1.62, 14.44], [6.44, 0.02, 15.71], [8.02, 1.64, 16.95], [8.01, 4.8, 6.73], [6.41, 3.2, 8.01], [8.01, 4.8, 9.26], [6.41, 3.2, 10.56], [8.01, 4.81, 11.85], [6.41, 3.2, 13.13], [7.99, 4.81, 14.48], [6.41, 3.18, 15.71], [7.92, 4.6, 17.07], [8.01, 8.01, 6.73], [6.41, 6.41, 8.01], [8.01, 8.01, 9.26], [6.41, 6.41, 10.56], [8.01, 8.01, 11.85], [6.4, 6.4, 13.14], [8.0, 7.99, 14.44], [6.39, 6.4, 15.73], [8.01, 8.0, 16.93], [5.52, 3.46, 29.09], [7.81, 8.38, 29.08], [5.99, 0.58, 28.73], [8.56, 0.41, 27.29], [4.2, 2.37, 26.91], [6.79, 2.19, 27.02], [6.37, 0.21, 25.33], [3.3, 3.4, 24.96], [5.98, 3.02, 24.77], [8.49, 0.54, 23.46], [5.75, 0.95, 23.1], [4.0, 2.65, 22.68], [6.45, 2.67, 21.24], [6.86, 9.3, 21.23], [4.56, 4.43, 20.91], [3.27, 1.12, 18.52], [5.65, 1.07, 19.49], [7.71, 9.59, 18.56], [3.11, 1.06, 29.09], [5.41, 5.97, 29.08], [3.59, 7.79, 28.73], [6.16, 7.62, 27.29], [1.8, -0.03, 26.91], [4.39, 9.4, 27.02], [3.96, 7.42, 25.33], [0.9, 1.0, 24.96], [3.57, 0.62, 24.77], [6.06, 7.78, 23.45], [3.38, 8.13, 23.06], [1.61, 0.16, 22.69], [3.97, 0.26, 21.16], [4.43, 6.94, 21.12], [2.26, 2.08, 20.92], [0.84, 9.29, 18.63], [3.2, 8.28, 19.37], [4.77, 6.57, 18.39], [0.71, 8.26, 29.09], [3.01, 3.57, 29.08], [1.18, 5.39, 28.73], [3.76, 5.21, 27.29], [9.01, 7.18, 26.91], [1.99, 6.99, 27.02], [1.56, 5.02, 25.33], [8.11, 8.21, 24.96], [1.17, 7.83, 24.77], [3.59, 5.39, 23.37], [1.05, 5.79, 23.03], [8.79, 7.29, 22.68], [1.44, 7.5, 20.88], [1.91, 4.6, 21.05], [9.31, 9.24, 21.01], [7.65, 6.37, 18.52], [0.5, 5.89, 19.28], [3.38, 4.08, 18.65], [7.92, 5.86, 29.09], [0.6, 1.17, 29.08], [8.39, 2.99, 28.73], [1.36, 2.81, 27.29], [6.6, 4.77, 26.91], [9.2, 4.59, 27.02], [8.77, 2.62, 25.33], [5.7, 5.81, 24.96], [8.38, 5.42, 24.77], [1.29, 2.98, 23.46], [8.21, 3.46, 23.09], [6.34, 5.06, 22.7], [8.54, 4.97, 20.95], [9.42, 2.12, 21.28], [6.88, 6.86, 20.9], [6.14, 3.77, 18.67], [8.16, 2.62, 19.3], [0.86, 3.16, 18.78]], "largest_force_eV_per_A": 0.045}, "notes_on_the_results": {"warnings": ["The joined cell has rearranged, moving an atom of Pt in Pt₂Ge by 1.8 Å, and another search could end elsewhere."]}, "run_times": ["structure search with the learned potential PET-MAD and D3 (153 atoms): 289 s on 16 vCPUs (Intel Xeon).", "r²SCAN+rVV10 relaxation of a slab in our DFT code, 3 runs (72 to 153 atoms): 120 to 501 s each on 16 vCPUs (AMD EPYC).", "r²SCAN+rVV10 single point of a slab in our DFT code, 3 runs (72 to 153 atoms): 35 to 481 s each on 16 vCPUs (AMD EPYC, Intel Xeon)."]}